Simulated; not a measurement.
{"formula": "NaMnBi", "space_group": "P4/nmm", "property": "orbital make-up of the electronic states", "method": {"name": "r²SCAN+rVV10, with Löwdin's projections of the states", "program": "our DFT code", "known_error": "In our tests on 61 crystals, our DFT code and VASP agreed within 0.05 eV on a centre and 1 point on a share nine times in ten, but another choice of orbitals often changes a share by 10 to 60% of itself, and typically moves a centre by 0.1 eV, or by 0.3 for an early metal's d and 0.7 for a metal's p."}, "notes": ["Our DFT code projects the states on free atoms' orbitals, made orthogonal by Löwdin's method, and our own script averages over energy, so counts and shares are approximate.", "A shell's centre is the mean energy of the middle 80% of its filled states, over all its element's atoms, and its marks are the means around their 10% and 90% points. Its count includes its share of the bonds, so a formally empty shell has one too.", "Energies are from the valence-band top, and states are counted down to −12 eV, or −17 for Bi 6s and Bi 6p. A shell may have gaps between its marks, so its centre is a mean and needn't be a level. Weight in a distant band can pull a mark far out, and the centre too.", "The shares of the highest filled and the lowest empty state are means over any states that are degenerate with them. Those within 0.3 eV can differ, since a flatter band nearby can outweigh that state.", "The rest of the states lies in shells that aren't named, such as most elements' outer s, or in no orbital, as between the atoms. At the lowest empty state it is so large that the named shells are a poor description. Most metals' empty p shells aren't projected on, so their neighbours' counts and shares take in part of that weight.", "These states are calculated without spin–orbit coupling, which would split Bi 6p, and could mix or swap the make-up of the band edges.", "The remaining notes are on the crystal's structure and ground state.", "The ground state's two gaps alone don't show whether spin–orbit coupling has inverted the bands.", "Without spin–orbit coupling, the gap in r²SCAN+rVV10 of a compound of Pb, Bi or Po can be far wider than the real one, as it is in PbTe and Bi₂Te₃.", "With spin–orbit coupling a gap in r²SCAN+rVV10 is usually too narrow, unless the bands are inverted, so it needn't be nearer the real one than the gap without.", "r²SCAN+rVV10 can choose the wrong magnetic order, or give one to a crystal that really has none."], "values": {"filled_shells": {"Mn 3d": {"electrons_per_atom": 5.5, "centre_eV": -3.34, "lower_mark_eV": -4.1, "upper_mark_eV": -1.4}, "Bi 6s": {"electrons_per_atom": 1.8, "centre_eV": -10.75, "lower_mark_eV": -11.2, "upper_mark_eV": -8.2}, "Bi 6p": {"electrons_per_atom": 4.4, "centre_eV": -2.16, "lower_mark_eV": -4.2, "upper_mark_eV": -0.7}}, "shares_within_0.3_eV_of_the_valence_band_top_percent": {"Bi 6p": 59, "Mn 3d": 36, "the rest": 5}, "shares_within_0.3_eV_of_the_conduction_band_bottom_percent": {"Mn 3d": 64, "Bi 6p": 4, "the rest": 32}, "shares_of_the_highest_filled_state_percent": {"Bi 6p": 58, "Mn 3d": 39, "the rest": 3}, "shares_of_the_lowest_empty_state_percent": {"Mn 3d": 59, "Bi 6p": 1, "the rest": 40}}, "structure": {"origin_choice": 2, "cell": {"a": 4.504, "c": 7.603}, "sites": [["Na", "2c", 0.25, 0.25, 0.3432], ["Mn", "2a", 0.75, 0.25, 0], ["Bi", "2c", 0.25, 0.25, 0.7712]], "relaxed_in": "r²SCAN+rVV10", "starting_structure": "a calculated one from the Materials Project"}, "ground_state": {"method": "r²SCAN+rVV10", "program": "our DFT code", "energy_above_hull_meV_per_atom": 0, "magnetic_order": "antiferromagnetic"}, "run_times": {"this_property": ["Our DFT code, r²SCAN+rVV10 single point with density of states (6 atoms, 196 k-points, 1,152-point k-mesh for the density of states, spin-polarised): 28 s on 16 vCPUs (AMD EPYC)."]}}